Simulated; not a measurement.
{"material": "amorphous SiO₂/largely crystalline HfO₂ with an oxide layer of 75% P and 25% Pr", "family": "dipole layers between amorphous silica and largely crystalline hafnia", "design": {"dopant": "P", "codopant": "Pr", "share": 25}, "added_cations_1e14_per_cm2": {"P": 5.44, "Pr": 1.81}, "method": "Learned potentials made this structure. NEP89 quenched the two films, and PET-MAD relaxed them, and then, with every mass set to 25 u, melted the middle of the stack at 5000 K, held it at 3200 K for 4.5 ps, cooled it to 1400 K in 9 ps and then to 100 K, and relaxed it. r²SCAN in our DFT code at 500 eV (PAW, Γ point, dipole correction) then relaxed it for up to 12 steps, towards 0.12 eV/Å. Atoms tagged 0 stayed where the potentials put them, and those tagged 2 moved as one body. The undoped stacks' and crystalline oxides' values were calculated beforehand in our DFT code, with the same PAW files. A threshold shift is the vacuum step of a blank, which is the same stack with a layer of HfO₂, less this stack's. The learned potential is poor for open 4f shells, so it melted La in place of Pr, and only the DFT relaxation tells the two apart. There Pr is trivalent, with its 4f electrons held in the core, so their levels are left out of the gap. In trials with P alone, no chain of bonds joined the silica to the hafnia in 3 of 16 cells. The shift of such a cell is that of two separate faces with the oxide between them, and not of a bonded gate stack.", "check_against_measurements": "This method missed its check: for six elements, differences between mean shifts were 0.32 V off, where 0.25 was allowed and predicting no change gives 0.44. That supports a large change's direction, and not its size. The other quantities are unchecked. No measured shift was compared for P. No measured shift was compared for Pr.", "limits": "There is no silicon channel, gate metal or fixed charge, and the layer was put at the interface by hand. The potentials have no explicit long-range electrostatics. PET-MAD's energies favour large dipoles more than r²SCAN's do, so it probably exaggerates differences between layers. The slab's free faces can set its gap. The melt's height is fixed by an assumed volume for each oxide, which the added thickness mostly repeats.", "note": "This is one small glass. Its step scatters from glass to glass by 0.6 to 1.2 V, depending on the layer, so only the mean of many is a prediction. A state's shares are as our DFT code divides it among the atoms, and another division would give other shares.", "caution": "Some of these results are doubtful; see the notes after them.", "zero_of_the_shifts": "The blank only adds HfO₂ to HfO₂, which should shift nothing, yet its vacuum step lies 0.26 ± 0.05 V from that of the stack with no layer, for an unknown cause. So the zero of these shifts is unsure by about that much, and those from the blank were mostly more negative than the measured ones.", "threshold_shift_of_all_cells_V": {"mean": -0.481, "standard_error": 0.098, "cells": 127, "mean_from_the_stack_with_no_layer": -0.208}, "r2SCAN": {"vacuum_step_hafnia_less_silica_eV": -0.84, "slab_gap_eV": 4.137, "highest_filled_state_shares": {"O": 0.95, "Si": 0.0, "Hf": 0.05, "P": 0.0, "Pr": 0.0}, "lowest_empty_state_shares": {"O": 0.39, "Si": 0.0, "Hf": 0.61, "P": 0.0, "Pr": 0.0}, "threshold_shift_V": -0.588, "largest_force_left_eV_per_angstrom": 0.107, "dopants": {"P": {"effective_coordination_number": 3.9, "oxygen_bond_angstrom": 1.532, "share_of_its_oxygens_on_Si": 0.18, "share_of_its_oxygens_on_Hf": 0.55}, "Pr": {"effective_coordination_number": 4.9, "oxygen_bond_angstrom": 2.351, "share_of_its_oxygens_on_Si": 0.2, "share_of_its_oxygens_on_Hf": 0.4}}, "Si_O_Si_bridges": 45, "oxygens_on_one_Si": 6, "O_O_bonds": 0}, "structure_from_the_learned_potentials": {"cell_angstrom": [10.5, 10.5, 30.0], "elements": "O Si Si Si O O O Si O O O Si Si O Si O Si Si Si O Si O O Si O O O Si Si O O O O O Si O O Si O O Si O O O O Si O O Si O O O O Si O Si O O O Si Si O O Si O O O O O O O O O O O O O O O Hf O O O Hf O O O Hf O O Hf O Hf O O O O Hf O O O Hf O O Hf O O Hf Hf Hf O O O Hf O Hf O O O O O Hf Hf Hf Hf O O O Hf Hf O O Hf O O O Hf Hf Hf O Hf O O O O O O P P P O O O O Pr O O O Pr O P O O O O P P O O O", "tags": "00111100000110111001000110100110001110100111110011010100111110001101111012212111111212121221211121122221122121122121221212122111122212221121222111111111111111111111111111", "positions_angstrom": [[3.377, 3.662, 5.845], [4.443, 4.417, 6.829], [7.302, 6.744, 8.924], [6.556, 10.361, 12.676], [8.401, 6.148, 14.098], [3.718, 4.988, 12.895], [4.053, 10.207, 8.294], [3.452, 9.07, 7.291], [10.32, 10.194, 5.659], [0.429, 7.787, 6.942], [9.6, 4.135, 7.157], [3.969, 9.004, 11.851], [5.015, 10.189, 9.544], [0.727, 4.237, 5.201], [5.247, 2.057, 11.444], [4.639, 0.983, 10.416], [1.068, 10.429, 11.494], [1.226, 7.245, 8.29], [0.24, 4.218, 8.275], [6.154, 6.077, 12.587], [5.361, 7.169, 6.773], [0.87, 9.965, 8.114], [9.397, 2.346, 5.168], [0.338, 7.593, 11.323], [0.812, 0.888, 10.165], [4.699, 8.564, 6.387], [7.494, 9.62, 11.562], [9.644, 3.925, 5.57], [10.428, 0.563, 8.789], [2.561, 9.786, 11.674], [9.053, 0.022, 9.445], [4.219, 6.012, 6.706], [7.773, 5.666, 7.801], [6.551, 6.678, 5.781], [3.07, 3.617, 12.344], [5.52, 3.386, 10.558], [9.854, 4.172, 9.711], [0.819, 9.331, 6.614], [6.522, 1.434, 12.233], [2.749, 7.837, 8.129], [1.814, 3.294, 6.048], [8.114, 8.087, 9.378], [4.118, 2.401, 12.546], [5.034, 9.823, 12.779], [8.354, 4.44, 12.074], [4.611, 6.102, 12.095], [6.019, 4.172, 6.436], [0.948, 5.666, 8.387], [7.844, 9.592, 9.933], [6.568, 10.218, 9.155], [9.992, 1.498, 7.535], [10.483, 9.221, 11.568], [1.41, 1.772, 5.638], [4.264, 4.252, 9.937], [2.364, 9.515, 6.163], [7.235, 5.285, 6.291], [3.902, 7.51, 12.43], [2.896, 3.758, 10.718], [0.96, 7.726, 9.818], [8.898, 5.14, 10.7], [7.458, 5.28, 13.184], [4.112, 3.984, 8.354], [5.928, 7.349, 8.301], [10.37, 1.303, 5.954], [7.46, 5.691, 10.133], [1.686, 3.248, 13.129], [1.483, 3.366, 7.646], [9.64, 6.513, 11.095], [4.69, 8.868, 10.411], [1.027, 7.118, 12.675], [4.514, 5.767, 10.483], [8.346, 4.826, 5.175], [10.23, 2.125, 19.424], [3.43, 5.294, 23.015], [10.429, 0.043, 23.012], [8.703, 1.141, 21.232], [6.928, 7.821, 22.824], [4.429, 3.793, 19.772], [1.248, 9.066, 20.848], [3.066, 8.1, 20.677], [4.926, 9.078, 20.685], [1.677, 1.232, 21.158], [3.418, 6.778, 19.076], [10.43, 3.82, 24.4], [1.676, 6.59, 21.213], [8.678, 2.526, 24.772], [2.81, 3.192, 17.285], [1.679, 1.157, 23.294], [4.034, 1.222, 18.666], [5.178, 7.779, 24.78], [3.43, 3.819, 24.397], [6.776, 0.056, 19.653], [5.181, 1.156, 23.294], [0.444, 7.474, 18.66], [1.854, 3.766, 20.132], [8.069, 0.135, 16.519], [3.428, 2.568, 22.811], [10.489, 0.204, 20.446], [5.197, 1.519, 21.206], [1.683, 4.966, 24.831], [3.429, 0.041, 23.008], [8.679, 6.412, 23.311], [1.678, 2.526, 24.765], [6.879, 2.573, 18.534], [10.322, 3.59, 20.626], [8.68, 10.223, 24.828], [10.43, 5.296, 23.019], [7.099, 8.958, 20.888], [10.428, 9.076, 24.407], [1.381, 9.102, 17.449], [1.942, 0.44, 16.874], [5.179, 2.525, 24.766], [10.422, 2.572, 22.813], [6.987, 5.714, 20.472], [5.18, 4.965, 24.83], [10.398, 7.471, 20.709], [10.42, 7.823, 22.825], [8.677, 7.78, 24.786], [0.009, 10.186, 18.549], [6.928, 2.569, 22.812], [2.832, 7.734, 16.767], [8.679, 1.159, 23.297], [3.074, 4.646, 18.591], [5.182, 6.408, 23.308], [6.931, 3.818, 24.399], [9.132, 9.12, 20.79], [3.0, 9.289, 18.996], [5.284, 6.269, 21.259], [4.932, 9.929, 18.842], [3.429, 9.074, 24.403], [6.931, 5.294, 23.016], [1.68, 10.222, 24.825], [7.058, 2.043, 20.524], [5.178, 10.221, 24.826], [1.677, 7.78, 24.778], [8.681, 4.967, 24.832], [3.518, 1.591, 16.56], [3.412, 2.284, 20.538], [6.93, 9.074, 24.406], [8.177, 3.802, 20.696], [1.68, 6.409, 23.308], [6.93, 0.041, 23.012], [3.427, 7.819, 22.823], [8.705, 6.454, 21.303], [8.849, 3.51, 17.349], [5.519, 0.352, 16.302], [7.079, 7.536, 19.658], [6.207, 3.26, 15.22], [3.976, 7.154, 17.604], [7.454, 3.805, 17.807], [0.346, 8.662, 15.88], [1.34, 5.344, 17.628], [7.149, 2.0, 15.22], [0.889, 0.906, 12.809], [10.083, 1.488, 17.052], [7.138, 5.078, 18.548], [6.623, 4.052, 14.004], [7.06, 10.25, 14.254], [0.025, 6.781, 14.749], [2.632, 1.444, 14.602], [1.365, 1.895, 13.92], [9.569, 6.149, 17.012], [10.143, 5.375, 19.476], [5.101, 8.189, 17.7], [4.788, 2.848, 15.297], [6.906, 0.457, 15.652], [0.07, 6.024, 18.101], [4.322, 5.735, 17.174], [6.577, 4.069, 16.484], [0.225, 2.163, 14.858]]}, "structure_after_r2SCAN": {"cell_angstrom": [10.5, 10.5, 30.0], "elements": "O Si Si Si O O O Si O O O Si Si O Si O Si Si Si O Si O O Si O O O Si Si O O O O O Si O O Si O O Si O O O O Si O O Si O O O O Si O Si O O O Si Si O O Si O O O O O O O O O O O O O O O Hf O O O Hf O O O Hf O O Hf O Hf O O O O Hf O O O Hf O O Hf O O Hf Hf Hf O O O Hf O Hf O O O O O Hf Hf Hf Hf O O O Hf Hf O O Hf O O O Hf Hf Hf O Hf O O O O O O P P P O O O O Pr O O O Pr O P O O O O P P O O O", "tags": "00111100000110111001000110100110001110100111110011010100111110001101111012212111111212121221211121122221122121122121221212122111122212221121222111111111111111111111111111", "positions_angstrom": [[3.377, 3.662, 5.845], [4.443, 4.417, 6.829], [7.311, 6.749, 8.904], [6.602, 10.274, 12.574], [8.375, 6.1, 14.063], [3.72, 4.957, 12.887], [4.053, 10.207, 8.294], [3.452, 9.07, 7.291], [10.32, 10.194, 5.659], [0.429, 7.787, 6.942], [9.6, 4.135, 7.157], [4.002, 8.969, 11.816], [5.044, 10.165, 9.516], [0.727, 4.237, 5.201], [5.338, 2.027, 11.405], [4.697, 0.958, 10.392], [1.098, 10.382, 11.464], [1.226, 7.245, 8.29], [0.24, 4.218, 8.275], [6.16, 5.981, 12.588], [5.361, 7.169, 6.773], [0.87, 9.965, 8.114], [9.397, 2.346, 5.168], [0.365, 7.571, 11.295], [0.82, 0.862, 10.16], [4.699, 8.564, 6.387], [7.489, 9.507, 11.45], [9.644, 3.925, 5.57], [10.428, 0.563, 8.789], [2.589, 9.729, 11.608], [9.052, 0.031, 9.431], [4.219, 6.012, 6.706], [7.773, 5.666, 7.801], [6.551, 6.678, 5.781], [3.142, 3.561, 12.332], [5.59, 3.354, 10.504], [9.855, 4.165, 9.695], [0.819, 9.331, 6.614], [6.612, 1.354, 12.159], [2.749, 7.837, 8.129], [1.814, 3.294, 6.048], [8.178, 8.081, 9.256], [4.24, 2.391, 12.523], [5.061, 9.81, 12.733], [8.4, 4.413, 12.016], [4.626, 6.059, 12.096], [6.019, 4.172, 6.436], [0.948, 5.666, 8.387], [7.858, 9.559, 9.84], [6.581, 10.181, 9.064], [9.992, 1.498, 7.535], [10.5, 9.186, 11.571], [1.41, 1.772, 5.638], [4.306, 4.218, 9.933], [2.364, 9.515, 6.163], [7.235, 5.285, 6.291], [3.956, 7.486, 12.418], [2.953, 3.693, 10.709], [0.966, 7.749, 9.798], [8.91, 5.148, 10.664], [7.482, 5.199, 13.139], [4.112, 3.984, 8.354], [5.928, 7.349, 8.301], [10.37, 1.303, 5.954], [7.462, 5.724, 10.134], [1.783, 3.142, 13.114], [1.483, 3.366, 7.646], [9.649, 6.521, 11.053], [4.737, 8.84, 10.381], [1.098, 7.05, 12.596], [4.534, 5.732, 10.482], [8.346, 4.826, 5.175], [10.623, 1.808, 19.218], [3.849, 4.954, 22.775], [10.848, -0.296, 22.772], [9.094, 0.806, 21.003], [7.348, 7.482, 22.585], [4.843, 3.509, 19.575], [1.658, 8.745, 20.631], [3.483, 7.809, 20.452], [5.345, 8.768, 20.439], [2.097, 0.913, 20.93], [3.813, 6.527, 18.833], [10.849, 3.48, 24.161], [2.09, 6.267, 20.965], [9.097, 2.187, 24.532], [3.189, 2.955, 17.134], [2.098, 0.817, 23.055], [4.391, 0.944, 18.468], [5.597, 7.439, 24.541], [3.849, 3.479, 24.158], [7.195, -0.252, 19.403], [5.6, 0.816, 23.055], [0.81, 7.175, 18.42], [2.249, 3.466, 19.914], [8.322, -0.143, 16.304], [3.847, 2.228, 22.572], [10.891, -0.118, 20.276], [5.598, 1.182, 20.968], [2.102, 4.627, 24.592], [3.848, -0.299, 22.769], [9.098, 6.072, 23.072], [2.098, 2.186, 24.526], [7.23, 2.276, 18.324], [10.727, 3.29, 20.392], [9.099, 9.883, 24.589], [10.849, 4.956, 22.78], [7.505, 8.658, 20.66], [10.847, 8.736, 24.168], [1.737, 8.848, 17.276], [2.194, 0.231, 16.774], [5.598, 2.186, 24.527], [10.841, 2.232, 22.574], [7.404, 5.402, 20.251], [5.599, 4.626, 24.591], [10.802, 7.154, 20.475], [10.839, 7.483, 22.586], [9.096, 7.44, 24.547], [0.335, 9.823, 18.412], [7.347, 2.23, 22.572], [3.176, 7.508, 16.544], [9.098, 0.82, 23.058], [3.5, 4.399, 18.42], [5.6, 6.068, 23.069], [7.35, 3.479, 24.16], [9.539, 8.789, 20.628], [3.399, 9.029, 18.787], [5.693, 5.943, 21.02], [5.326, 9.662, 18.604], [3.848, 8.735, 24.164], [7.35, 4.955, 22.777], [2.1, 9.882, 24.586], [7.457, 1.714, 20.302], [5.597, 9.882, 24.587], [2.096, 7.44, 24.539], [9.1, 4.628, 24.593], [3.788, 1.336, 16.418], [3.815, 1.988, 20.314], [7.348, 8.734, 24.167], [8.575, 3.473, 20.464], [2.098, 6.069, 23.069], [7.349, -0.298, 22.772], [3.846, 7.48, 22.584], [9.146, 6.096, 21.071], [9.188, 3.186, 17.108], [5.785, 0.109, 16.186], [7.518, 7.227, 19.448], [6.439, 3.021, 15.076], [4.335, 6.904, 17.345], [7.816, 3.503, 17.6], [0.576, 8.61, 15.757], [1.779, 5.074, 17.438], [7.39, 1.76, 15.033], [0.94, 0.837, 12.779], [10.32, 1.086, 16.927], [7.561, 4.789, 18.337], [6.768, 3.86, 13.869], [7.208, 10.028, 14.088], [-0.024, 6.789, 14.615], [2.781, 1.272, 14.484], [1.496, 1.78, 13.888], [10.005, 5.819, 16.758], [10.52, 5.051, 19.211], [5.467, 7.932, 17.442], [5.036, 2.574, 15.162], [7.143, 0.23, 15.488], [0.491, 5.715, 17.868], [4.674, 5.492, 16.907], [6.882, 3.802, 16.324], [0.395, 2.034, 14.866]]}, "notes_on_the_results": {"known_limit": "Where our DFT code holds a lanthanide's 4f shell in the core, it uses pslibrary's PAW files with an added f projector. That projector was set by agreement with VASP, so a repeat in VASP isn't wholly independent. "}, "run_times": ["melt and quench of 2 cells with the learned potential PET-MAD, 64 runs (170 atoms): 2,153 to 7,219 s each on 4 vCPUs (AMD EPYC, Intel Xeon).", "r²SCAN relaxation in our DFT code, 128 runs (170 atoms): 154 to 1,458 s each on 16 vCPUs (AMD EPYC, Intel Xeon).", "HSE06 single point in our DFT code, 4 runs (170 atoms): 589 to 889 s each on 16 vCPUs (AMD EPYC, Intel Xeon)."]}